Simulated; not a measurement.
{"formula": "Y4ScMg3", "space_group": "P4/mmm", "property": "electric field gradients and quadrupole couplings", "method": {"name": "r²SCAN", "program": "dft", "known_error": "These runs use the DFT code's usual PAW data, as the ground state did."}, "notes": ["The gradients are for atoms at rest. Vzz is the tensor's principal value of largest size. A coupling is the size of eQVzz/h, for the isotope's tabulated quadrupole moment Q (Stone, IAEA, INDC(NDS)-0833, 2021). A site's number counts its element's sites in the structure's order.", "The gradients are those of the magnetic state, whose order, uneven filling of the orbitals or slight distortion can give a site a gradient or an asymmetry that the structure's symmetry forbids. Where it makes a site's atoms differ, the largest is given. An NQR line leaves out the hyperfine field of that order, which would split it."], "caution": "Some of these results are doubtful; see the notes after them.", "values": {"sites": {"Y1": {"Vzz_1e21_V_per_m2": -1.34, "asymmetry": 0.0}, "Y2": {"Vzz_1e21_V_per_m2": 0.12, "asymmetry": 0.0}, "Sc": {"Vzz_1e21_V_per_m2": 1.56, "asymmetry": 0.0, "Vzz_axis": "along c", "isotope": "45Sc", "quadrupole_coupling_size_MHz": 8.27, "highest_NQR_line_MHz": 1.77}, "Mg1": {"Vzz_1e21_V_per_m2": -0.03}, "Mg2": {"Vzz_1e21_V_per_m2": -0.23, "asymmetry": 0.0, "isotope": "25Mg", "quadrupole_coupling_size_MHz": 1.11, "highest_NQR_line_MHz": 0.333}}}, "structure": {"cell": {"a": 3.75, "c": 16.017}, "sites": [["Y", "2g", 0, 0, 0.13], ["Y", "2g", 0, 0, 0.378], ["Sc", "1c", 0.5, 0.5, 0], ["Mg", "1d", 0.5, 0.5, 0.5], ["Mg", "2h", 0.5, 0.5, 0.255]], "relaxed_in": "r²SCAN", "starting_structure": "a calculated one from the Alexandria database"}, "ground_state": {"method": "r²SCAN", "program": "dft", "energy_above_hull_meV_per_atom": 22, "magnetic_order": "antiferromagnetic"}, "notes_on_the_results": {"notes": ["At Y1, Y2, Mg1 and Mg2, a coarser mesh of k-points may change the gradient by up to a quarter, or by 0.04 × 10²¹ V/m² where it is small.", "At Mg1 the asymmetry comes out as 0.00, and 25Mg's coupling and highest NQR line as 0.125 and 0.038 MHz. Only Vzz is given as a value, and it shows only that the gradient is near zero, since in a metal so small a one may be mostly the k-mesh's noise.", "The remaining notes are on the crystal's structure and ground state.", "DFT often gives a metal weak moments that the real one lacks, so this one's may not be real."]}, "run_times": {"this_property": ["r²SCAN single point with electric field gradients (8 atoms, 1,936 k-points, spin-polarised): 6.6 min on 4 vCPUs (Intel Xeon).", "r²SCAN single point with electric field gradients on a coarser k-mesh as a check (8 atoms, 864 k-points, spin-polarised): 3.4 min on 4 vCPUs (Intel Xeon).", "Together these used 40 vCPU-minutes."]}}